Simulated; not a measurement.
{"material": "amorphous C₅₇Si₂₇H₁₆ at 2.452 g/cm³", "nominal_atomic_percent": {"C": 57.0, "H": 16.0, "Si": 27.0}, "how_its_cells_were_made": "Learned potentials (NEPs) cooled 6 melts of about 112 atoms (starting temperature 3800 to 4000 K) at 8.3 to 33 K/ps, at the stated density. Of several coolings of each, the amorphous one of lowest energy was annealed by the learned potential PET-MAD. The amorphous ones were 4 from NEP89 and 2 from the NEP fitted to PBEsol. VASP, in r²SCAN+rVV10 without spin, then relaxed each glass's atoms at 0 K. Springs hindered gas molecules from forming while it was hot. The density is an input. So fast a quench leaves far more dangling bonds than a real film has, and the composition may really crystallise or unmix.", "cells": 6, "density": {"method": "It's an input.", "g_per_cm3": 2.45}, "pressure": {"method": "The static pressure at that density, in r²SCAN+rVV10 by our DFT code.", "known_error": "It was within 1.5 GPa of VASP's in 19 films. It depends on the quench, and isn't a prediction of a deposited film's stress.", "gpa": 2.4}, "thermal_conductivity": {"method": "Calculated by the harmonic theory of Allen and Feldman, in r²SCAN+rVV10 without spin, by our plane-wave PAW DFT code. That relaxed each cell's atoms again at its volume, to 0.003 eV/Å, and found its force constants by perturbation theory, at 500 eV and the k-point (¼, ¼, ¼). They were interpolated to 4×4×4 wavevectors. The long-ranged forces of the Born charges are left out in every cell, where the filled and empty levels at that k-point, which may be a defect's, lie within 0.5 eV, and the levels there are smeared by 0.05 eV. A mode's diffusivity sums its couplings to the others by the heat flux, and we gave that sum's delta function a Gaussian's standard deviation of 1.9 to 2 meV, which is four spacings of the lower half of the modes. The modes have Bose–Einstein statistics, and the structure is frozen at every temperature. Anharmonicity, the long free paths of sound waves, any electrons' heat and a film's interfaces are left out.", "known_error": "It failed its check, and can read far too low. For 17 films of silicon nitride, silicon and carbon at room temperature, it gave a median 0.7 of the measured value, and 0.4 to 1.0 for eight in ten. It told them apart no better than one constant does. Hydrogenated silicon came out at a third of the measured value, and a bulk diamond-like carbon at under a tenth. Three carbon films read 0.8 to 1.5 at room temperature, and 0.4 to 0.9 at 100 K.", "numerical_tests": "In tests on ten networks' cells, more k-points moved the value at 300 K by 1% or less, and the Born charges' forces by up to 3%. Twice the atoms raised silicon's by 11%. VASP's force constants, with our own sum, agreed within about 1% in one cell.", "cautions": ["Some of these results are doubtful; see the notes after them."], "at_300_k_w_per_m_k": 1.0, "its_standard_error_over_the_cells": 0.02, "by_cell_at_300_k_w_per_m_k": {"1": 0.971, "2": 1.03, "3": 1.04, "4": 0.927, "5": 1.07, "6": 0.974}, "thermal_diffusivity_at_300_k_mm2_per_s": 0.514, "by_temperature_w_per_m_k": {"100 K": 0.41, "150 K": 0.636, "200 K": 0.8, "250 K": 0.918, "300 K": 1.0, "400 K": 1.11, "500 K": 1.17, "600 K": 1.21}, "notes_on_the_results": {"cautions": ["In cell 4, some interpolated modes away from Γ are imaginary, and are left out.", "In cell 2, halving or doubling the Gaussian changes the value at 300 K by 11%.", "In every cell, halving or doubling the Gaussian changes the value at 100 K by 13 to 24%."]}}, "minimum_thermal_conductivity": {"method": "Cahill and Pohl's formula, for comparison, with the speeds of sound from Voigt's averages of VASP's r²SCAN+rVV10 elastic constants. For those a learned potential proposed how the ions follow a strain.", "known_error": "For 17 films, the value at 300 K was a median 0.75 of the measured one, and 0.55 to 1.5 for eight in ten. It told them apart no better than one constant does.", "longitudinal_and_transverse_speeds_km_per_s": [9.79, 5.69], "at_300_k_w_per_m_k": 1.7, "at_high_temperature_w_per_m_k": 2.6}, "thermodynamics": {"method": "Our harmonic sums over the same r²SCAN+rVV10 modes of our DFT code, at constant volume.", "known_error": "They weren't checked against measurements. They leave out anharmonicity, expansion, the glass transition and the configurational entropy.", "heat_capacity_j_per_g_k": {"100 K": 0.18, "150 K": 0.348, "200 K": 0.512, "250 K": 0.662, "300 K": 0.795, "400 K": 1.01, "500 K": 1.16, "600 K": 1.27}, "vibrational_entropy_at_300_k_j_per_k_and_mole_of_atoms": 8.35, "zero_point_energy_mev_per_atom": 150.0}, "vibrations": {"method": "Our sums over the same harmonic r²SCAN+rVV10 modes and Allen–Feldman diffusivities of our DFT code, with the cells pooled. A participation ratio is 1 where all atoms share a mode's energy equally.", "known_error": "They weren't checked against measurements. In four cells of various glasses, VASP's wavenumbers agreed within about 5 cm⁻¹ (root mean square). So small a cell describes the lowest band poorly, and overstates a localised mode's participation ratio.", "columns": ["per cent of the modes", "their mean diffusivity in mm²/s", "per cent of the conductivity at 300 K", "their mean participation ratio at Γ"], "by_wavenumber_per_cm": {"0 to 200": [6.3, 1.26, 31.9, 0.31], "200 to 400": [19.6, 0.635, 44.0, 0.35], "400 to 600": [17.0, 0.373, 17.3, 0.35], "600 to 800": [17.7, 0.162, 5.2, 0.25], "800 to 1000": [14.1, 0.082, 1.3, 0.14], "1000 to 1200": [9.2, 0.045, 0.3, 0.09], "1200 to 1400": [6.7, 0.042, 0.1, 0.08], "1400 to 1600": [3.6, 0.026, 0.0, 0.06], "1600 to 1800": [0.4, 0.001, 0.0, 0.03], "2000 to 2200": [0.2, 0.0, 0.0, 0.01], "2200 to 2400": [0.2, 0.0, 0.0, 0.01], "2600 to 2800": [0.1, 0.0, 0.0, 0.01], "2800 to 3000": [1.9, 0.001, 0.0, 0.01], "3000 to 3200": [2.5, 0.001, 0.0, 0.01], "3200 to 3400": [0.3, 0.001, 0.0, 0.01]}}, "run_times": ["r²SCAN+rVV10 relaxation, perturbation theory and Allen–Feldman sums in our DFT code, 6 runs (111 to 114 atoms): 327 to 594 s each on 16 vCPUs (AMD EPYC)."]}